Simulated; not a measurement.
{"formula": "La2Rh3PdSn2", "space_group": "P3m1", "property": "relaxed structure and formation energy", "method": {"name": "r²SCAN", "program": "dft", "known_error": "On alloys and other crystals with few anions or none in our tests, it missed measured formation enthalpies by 0.05 eV per atom and volumes by 1.5% on average. Its competing phases and elements may have used any of our builds. Put on one zero, their energies agreed within 0.13 meV per atom in nine of ten, but about one magnetic run in fifty ended in another state."}, "notes": ["A learned potential took the relaxation's first steps, and DFT finished it. No distortion of lower symmetry was looked for, except any that an order of spins or orbitals brings, so the crystal may be unstable against one.", "The values with spin–orbit coupling rest on a further run, with no atom moved. All the others leave it out.", "The hull is built from a list of measured and predicted phases of these elements, in the same method. Most of those were relaxed by a learned potential and then loosely by DFT, which in a few left the potential's cell as it was.", "In our tests the cohesive energies of 22 transition metals missed by 0.4 eV per atom on average, and a compound carries its elements' errors in proportion.", "The states at the Fermi level are averaged over about 0.1 eV.", "A label such as La1 counts that element's sites, in the structure's order.", "The formation energy is relative to double hcp La, fcc Rh, fcc Pd (ferromagnetic in r²SCAN, unlike the real metal; the moments lower that metal by about 10 meV per Pd atom) and grey Sn.", "Our list of phases has no other structure of this formula, so none was compared.", "r²SCAN puts grey tin, the reference for Sn, about 0.1 eV per atom too far below white tin, the metal (against the real difference in Mehl et al., arXiv:2010.07168). So a metal's formation energy can be about 0.1 eV too high for each Sn atom, as our fit to measured intermetallics also finds, with a wide scatter. That changes its energy above the hull only where elemental Sn is a competing phase."], "structure": {"cell": {"a": 4.548, "c": 9.57}, "sites": [["La", "1a", 0, 0, 0], ["La", "1b", "1/3", "2/3", 0.488], ["Rh", "1a", 0, 0, 0.3119], ["Rh", "1a", 0, 0, 0.6763], ["Rh", "1b", "1/3", "2/3", 0.1698], ["Pd", "1b", "1/3", "2/3", 0.8168], ["Sn", "1c", "2/3", "1/3", 0.2415], ["Sn", "1c", "2/3", "1/3", 0.7331]], "relaxed_in": "r²SCAN", "before_relaxation": {"source": "a calculated one from the Open Quantum Materials Database", "space_group": "P3m1", "cell": {"a": 4.578, "c": 9.486}, "sites": [["La", "1a", 0, 0, 0], ["La", "1b", "1/3", "2/3", 0.489], ["Rh", "1a", 0, 0, 0.318], ["Rh", "1a", 0, 0, 0.6712], ["Rh", "1b", "1/3", "2/3", 0.166], ["Pd", "1b", "1/3", "2/3", 0.8219], ["Sn", "1c", "2/3", "1/3", 0.2425], ["Sn", "1c", "2/3", "1/3", 0.7332]]}}, "values": {"formation_energy_eV_per_atom": -0.793, "energy_above_hull_meV_per_atom": 38, "cohesive_energy_eV_per_atom": 5.14, "band_gap_eV": 0.0, "states_at_fermi_level_per_eV_per_atom": 0.52, "unenhanced_sommerfeld_coefficient_mJ_per_K2_per_mol_of_atoms": 1.21, "density_g_per_cm3": 9.01, "volume_Å3_per_atom": 21.43, "magnetic_order": "none", "formation_energy_with_spin_orbit_eV_per_atom": -0.792, "band_gap_with_spin_orbit_eV": 0.0, "states_at_fermi_level_with_spin_orbit_per_eV_per_atom": 0.51, "dimensions_of_bonding": 3, "is_polar": true, "nearest_neighbours_Å": {"Rh–Sn": 2.68, "Pd–Sn": 2.75, "La–Rh": 2.98}, "neighbours": {"La1": "5 Rh (1 at 2.98, 3 at 3.09 and 1 at 3.10 Å), 3 Pd at 3.16 Å and 6 Sn (3 at 3.50 and 3 at 3.66 Å)", "La2": "7 Rh (1 at 3.05, 3 at 3.12 and 3 at 3.18 Å), 1 Pd at 3.15 Å and 6 Sn (3 at 3.52 and 3 at 3.53 Å)", "Rh1": "3 Sn at 2.71 Å, 4 Rh (3 at 2.96 and 1 at 3.49 Å) and 4 La (1 at 2.98 and 3 at 3.12 Å)", "Rh2": "3 Sn at 2.68 Å, 3 Pd at 2.95 Å, 4 La (1 at 3.10 and 3 at 3.18 Å) and 1 Rh at 3.49 Å", "Rh3": "3 Sn at 2.71 Å, 3 Rh at 2.96 Å, 4 La (1 at 3.05 and 3 at 3.09 Å) and 1 Pd at 3.38 Å", "Pd": "3 Sn at 2.75 Å, 4 Rh (3 at 2.95 and 1 at 3.38 Å) and 4 La (1 at 3.15 and 3 at 3.16 Å)", "Sn1": "6 Rh at 2.71 Å and 6 La (3 at 3.50 and 3 at 3.53 Å) [distorted icosahedron]", "Sn2": "3 Rh at 2.68 Å, 3 Pd at 2.75 Å and 6 La (3 at 3.52 and 3 at 3.66 Å) [distorted icosahedron]"}, "lowest_mixture_of_other_formulas": [{"formula": "LaRh3Sn2", "space_group": "P6mm", "share_of_atoms": 0.396, "formation_energy_eV_per_atom": -0.762, "structure_is_by_analogy": true}, {"formula": "LaRhSn", "space_group": "P-62m", "share_of_atoms": 0.323, "formation_energy_eV_per_atom": -0.937, "structure_is_from": "the Materials Project"}, {"formula": "La4Pd12Sn", "space_group": "Im-3m", "share_of_atoms": 0.177, "formation_energy_eV_per_atom": -0.85, "structure_is_from": "Alexandria"}, {"formula": "LaRh2", "space_group": "Fd-3m", "share_of_atoms": 0.104, "formation_energy_eV_per_atom": -0.731, "structure_is_from": "the Materials Project"}], "energy_above_that_mixture_meV_per_atom": 38}, "notes_on_the_results": {"notes": ["No lower state came from starting with parallel or opposed spins."]}, "run_times": {"relaxation_and_ground_state": ["The learned potential PET-MAD, first guess at the structure, which DFT may not use (8 atoms): 19 s on 4 vCPUs (AMD EPYC).", "r²SCAN single point, 10 runs (8 atoms): from 12 s (243 k-points, light settings) to 26 s (576 k-points) on 4 vCPUs (AMD EPYC), summing to 3.3 min.", "r²SCAN single point, 2 runs (16 atoms, 128 k-points, spin-polarised, light settings): 14 to 35 s each on 16 vCPUs (AMD EPYC).", "r²SCAN relaxation (8 atoms, 243 k-points, 6 steps): 31 s on 4 vCPUs (AMD EPYC).", "r²SCAN single point with band energies (8 atoms, 300 k-points, bands at 191 k-points): 15 s on 16 vCPUs (AMD EPYC).", "r²SCAN single point with density of states (8 atoms, 144 k-points, 1,152-point k-mesh for the density of states): 27 s on 4 vCPUs (AMD EPYC).", "r²SCAN+SOC single point with density of states (8 atoms, 144 k-points, 1,152-point k-mesh for the density of states): 24 s on 16 vCPUs (AMD EPYC).", "Together these used 42 vCPU-minutes."]}}